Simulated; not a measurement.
{"formula": "SrBiSe3", "space_group": "C2/m", "property": "orbital make-up of the electronic states", "method": {"name": "r²SCAN+rVV10, with Löwdin's projections of the states", "program": "our DFT code", "known_error": "In our tests on 61 crystals, our DFT code and VASP agreed within 0.05 eV on a centre and 1 point on a share nine times in ten, but another choice of orbitals often changes a share by 10 to 60% of itself, and typically moves a centre by 0.1 eV, or by 0.3 for an early metal's d and 0.7 for a metal's p."}, "notes": ["Our DFT code projects the states on free atoms' orbitals, made orthogonal by Löwdin's method, and our own script averages over energy, so counts and shares are approximate.", "A shell's centre is the mean energy of the middle 80% of its filled states, over all its element's atoms, and its marks are the means around their 10% and 90% points. Its count includes its share of the bonds, so a formally empty shell has one too.", "Energies are from the valence-band top, and states are counted down to −17 eV. A shell may have gaps between its marks, so its centre is a mean and needn't be a level. Weight in a distant band can pull a mark far out, and the centre too.", "The shares of the highest filled and the lowest empty state are means over any states that are degenerate with them. Those within 0.3 eV can differ, since a flatter band nearby can outweigh that state.", "The rest of the states lies in shells that aren't named, such as most elements' outer s, or in no orbital, as between the atoms. Most metals' empty p shells aren't projected on, so their neighbours' counts and shares take in part of that weight.", "The empty d shell of Sr is projected on for the shares, and not for the counts.", "The d shell of Sr is wide enough to take in part of the neighbours' states, so its weight in the filled states can be too high.", "These states are calculated without spin–orbit coupling, which would split Bi 6p and Se 4p.", "The remaining notes are on the crystal's structure and ground state.", "Without spin–orbit coupling, the gap in r²SCAN+rVV10 of a compound of Pb, Bi or Po can be far wider than the real one, as it is in PbTe and Bi₂Te₃.", "With spin–orbit coupling a gap in r²SCAN+rVV10 is usually too narrow, so it needn't be nearer the real one than the gap without."], "values": {"filled_shells": {"Bi 6s": {"electrons_per_atom": 1.9, "centre_eV": -10.34, "lower_mark_eV": -13.6, "upper_mark_eV": -3.7}, "Bi 6p": {"electrons_per_atom": 2.3, "centre_eV": null, "lower_mark_eV": null, "upper_mark_eV": -1.6}, "Se 4p": {"electrons_per_atom": 4.8, "centre_eV": -2.11, "lower_mark_eV": -4.6, "upper_mark_eV": -0.7}}, "shares_within_0.3_eV_of_the_valence_band_top_percent": {"Se 4p": 78, "Bi 6s": 12, "Bi 6p": 4, "Sr 4d": 4, "the rest": 2}, "shares_within_0.3_eV_of_the_conduction_band_bottom_percent": {"Bi 6p": 63, "Se 4p": 20, "Sr 4d": 3, "the rest": 14}, "shares_of_the_highest_filled_state_percent": {"Se 4p": 76, "Bi 6s": 15, "Sr 4d": 4, "Bi 6p": 3, "the rest": 2}, "shares_of_the_lowest_empty_state_percent": {"Bi 6p": 71, "Se 4p": 11, "Sr 4d": 2, "the rest": 16}}, "structure": {"cell": {"a": 15.014, "b": 5.698, "c": 8.155, "beta": 113.26}, "sites": [["Sr", "4i", 0.1146, 0, 0.3129], ["Bi", "4i", 0.344, 0, 0.1216], ["Se", "4i", 0.1326, 0, 0.927], ["Se", "4i", 0.3371, 0, 0.4434], ["Se", "4i", 0.4531, 0, 0.8388]], "relaxed_in": "r²SCAN+rVV10", "starting_structure": "a calculated one from the Alexandria database"}, "ground_state": {"method": "r²SCAN+rVV10", "program": "our DFT code", "energy_above_hull_meV_per_atom": 142, "magnetic_order": "none"}, "notes_on_the_results": {"notes": ["Part of Bi 6p lies far down, among the s bands, which pull its lower mark down to −11.1 eV, and can pull its centre too, which comes out at −3.97 eV, so neither is given as a value.", "The remaining notes are on the crystal's structure and ground state.", "The crystal lies 142 meV per atom above another structure of this formula, one from the Materials Project in space group P2_12_12_1."]}, "run_times": {"this_property": ["Our DFT code, r²SCAN+rVV10 single point with density of states, 2 runs (10 atoms, 100 k-points, 968-point k-mesh for the density of states): 76 to 78 s each on 16 vCPUs (Intel Xeon).", "Of these, the runs added for the analysis of the shells (methods run: r²SCAN+rVV10) used 21 vCPU-minutes.", "Of these, the runs added for the analysis of the band edges (methods run: r²SCAN+rVV10) used 20 vCPU-minutes.", "A calculation may also rest on runs that weren't added for it."]}}